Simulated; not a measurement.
{"formula": "Ag6AuGa", "space_group": "P4/mmm", "property": "optical response and colour of a metal", "method": {"name": "r²SCAN", "program": "dft", "known_error": "In our tests on 21 metals, its reflectance near 633 nm missed the measured one by 4 percentage points in the median, but by 19 to 28 in copper, TiN and AuAl₂, and in an earlier test by 38 in VN."}, "notes": ["The spectrum is that of independent particles, without local fields or spin–orbit coupling. The free electrons' damping isn't calculated, but taken as 0.1 eV. The transitions between bands are smeared by 0.1 eV, and their lifetimes, which would smooth peaks and dips, are left out.", "A reflectance is a flat surface's at normal incidence, and the colour is that of its mirror reflection in daylight. They and ε are means over polarisations. The film is free-standing and has that mean ε, and the sunlight is AM1.5G. The sphere is far smaller than the wavelength, and a value for a range is a mean over photon energy.", "r²SCAN puts the filled d bands of Ag too high, so any transitions from them begin too low, in a true metal by some tenths of an eV.", "The lowest plasmon is taken as the first energy at which ε₁ rises through zero with an ε₂ under 2, or under 5 if that zero is sharp."], "values": {"unscreened_plasma_energy_of_free_electrons_eV": 7.04, "least_unscreened_plasma_energy_over_polarisations_eV": 6.77, "polarisation_of_plasmon_and_onset": "along c", "lowest_plasmon_eV": null, "interband_onset_eV": null, "reflectance_percent": {"450 nm": 85, "550 nm": 88, "633 nm": 87, "650 nm": 87}, "permittivity_at_633_nm": {"ε1": -22, "ε2": 7.9}, "interband_ε2": {"0.5 eV": 151, "0.75 eV": 65, "1 eV": 31, "1.25 eV": 20, "1.5 eV": 14, "2 eV": 6.7, "3 eV": 1.9, "5 eV": 3.9}, "plasmonic_quality_−ε1/ε2_at_633_nm": 2.8, "colour_CIELAB": {"L*": 95, "a*": -1, "b*": 3, "C*": 3}, "sunlight_absorbed_by_an_opaque_piece_percent": 14, "daylight_through_a_10_nm_film_percent": 38, "width_of_hyperbolic_range_eV": 0.0, "absorption_of_a_small_sphere_in_water_um2_per_um3": {"400 to 700 nm": 30, "700 to 1350 nm": 1.6}, "mean_interband_ε2_from_800_to_2500_nm": 47}, "structure": {"cell": {"a": 5.838, "c": 4.024}, "sites": [["Ag", "2e", 0, 0.5, 0.5], ["Ag", "4j", 0.2531, 0.2531, 0], ["Au", "1b", 0, 0, 0.5], ["Ga", "1d", 0.5, 0.5, 0.5]], "relaxed_in": "r²SCAN", "starting_structure": "a calculated one from the Alexandria database"}, "ground_state": {"method": "r²SCAN", "program": "dft", "energy_above_hull_meV_per_atom": 39, "magnetic_order": "none"}, "notes_on_the_results": {"notes": ["The free electrons' plasma energy is 7.04 eV (6.8 across c and 7.5 along c). The plasmon is given for light polarised along c, where the crystal conducts best. That polarisation's ε₁ first rises through zero at 7.16 eV, but with an ε₂ of 2.4 that is too damped to count as a plasmon. With such a loss a zero counts only if its width is under a fifth of its energy, and this one's width is more than that energy. That polarisation has no plasmon up to 23 eV.", "Up to 8 eV, the mean ε₂ of the transitions between bands has a local peak of 5.2 at 4.1 eV. For light polarised along c, the ε₂ of the transitions between bands is already over 1 at 0.3 eV, the lowest energy that is looked at, so no onset is given.", "Between 0.5 and 5 eV, a small sphere of it in water absorbs with its most prominent peak at 3.07 eV, where its cross-section for each volume is 141 μm² per μm³ and ε is −3.9 + 2.1i for the polarisation that absorbs most. The sphere's plasmon needs ε₁ near −3.5 and a small ε₂.", "From 7.16 eV to 7.29 eV, ε₁ is negative for one polarisation and positive for another. But to count as hyperbolic it has to be larger in size than ε₂ in both, and no such range is 0.05 eV wide. Within that stretch it comes nearest at 7.21 eV, where ε is −0.03 + 2.6i across c and 0.03 + 2.4i along c."]}, "run_times": {"this_property": ["r²SCAN single point with independent-particle optics (8 atoms, 432 k-points, 117 bands, k·p interpolation between the k-points): 97 s on 4 vCPUs (AMD EPYC)."]}}